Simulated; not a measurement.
{"formula": "La3Ga4Al4", "space_group": "Immm", "property": "optical response and colour of a metal", "method": {"name": "r²SCAN", "program": "dft", "known_error": "In our tests on 21 metals, its reflectance near 633 nm missed the measured one by 4 percentage points in the median, but by 19 to 28 in copper, TiN and AuAl₂, and in an earlier test by 38 in VN."}, "notes": ["The spectrum is that of independent particles, without local fields or spin–orbit coupling. The free electrons' damping isn't calculated, but taken as 0.1 eV. The transitions between bands are smeared by 0.1 eV, and their lifetimes, which would smooth peaks and dips, are left out.", "A reflectance is a flat surface's at normal incidence, and the colour is that of its mirror reflection in daylight. They and ε are means over polarisations. The film is free-standing and has that mean ε, and the sunlight is AM1.5G. The sphere is far smaller than the wavelength, and a value for a range is a mean over photon energy.", "r²SCAN misplaces the f levels of La, so the transitions from or to them are unreliable.", "The lowest plasmon is taken as the first energy at which ε₁ rises through zero with an ε₂ under 2, or under 5 if that zero is sharp. The strongest peak of energy loss can lie far higher. Over 8 eV ε₁ often grazes zero, so the plasmon can be many eV wide, and another zero could have counted. Its energy hasn't been tested against measurement."], "structure": {"cell": {"a": 4.398, "b": 4.344, "c": 25.846}, "sites": [["La", "2a", 0, 0, 0], ["La", "4j", 0.5, 0, 0.3537], ["Ga", "4i", 0, 0, 0.4519], ["Ga", "4j", 0.5, 0, 0.1925], ["Al", "4i", 0, 0, 0.2497], ["Al", "4j", 0.5, 0, 0.0951]], "relaxed_in": "r²SCAN", "starting_structure": "a calculated one from the Alexandria database"}, "values": {"unscreened_plasma_energy_of_free_electrons_eV": 2.9, "least_unscreened_plasma_energy_over_polarisations_eV": 2.58, "polarisation_of_plasmon_and_onset": "along b", "lowest_plasmon_eV": 13.28, "interband_onset_eV": null, "reflectance_percent": {"450 nm": 54, "550 nm": 55, "633 nm": 56, "650 nm": 56}, "permittivity_at_633_nm": {"ε1": 1.6, "ε2": 25}, "interband_ε2": {"0.5 eV": 35, "0.75 eV": 36, "1 eV": 38, "1.25 eV": 34, "1.5 eV": 33, "2 eV": 24, "3 eV": 18, "5 eV": 7.8}, "colour_CIELAB": {"L*": 79, "a*": 1, "b*": 1, "C*": 1}, "sunlight_absorbed_by_an_opaque_piece_percent": 43, "daylight_through_a_10_nm_film_percent": 19, "width_of_hyperbolic_range_eV": 0.0, "absorption_of_a_small_sphere_in_water_um2_per_um3": {"400 to 700 nm": 13, "700 to 1350 nm": 4.0}, "mean_interband_ε2_from_800_to_2500_nm": 35}, "ground_state": {"method": "r²SCAN", "program": "dft", "energy_above_hull_meV_per_atom": 0, "magnetic_order": "none"}, "notes_on_the_results": {"notes": ["The free electrons' plasma energy is 2.90 eV (2.6 along a, 3.3 along b and 2.8 along c). The plasmon is given for light polarised along b, where the crystal conducts best. That polarisation's ε₁ first rises through zero at 0.52 eV, but with an ε₂ of 33 that is too damped to count as a plasmon. The lowest zero that is sharp, or has little loss, is the plasmon at 13.28 eV.", "Up to 8 eV, the mean ε₂ of the transitions between bands has a local peak of 38 at 0.9 eV. For light polarised along b, the ε₂ of the transitions between bands is already over 1 at 0.3 eV, the lowest energy that is looked at, so no onset is given. A clear window, in which it stays under 1 just above the plasmon, is looked for only where the plasmon lies under 5 eV.", "At 633 nm, by axis, ε is −0.34 + 22i along a, 1.2 + 26i along b and 4.0 + 28i along c.", "The absorption of a small sphere of it in water has no strong, clear peak between 0.5 and 5 eV, but rises to 68 μm² per μm³ by 5 eV. The sphere's plasmon needs ε₁ near −3.5 and a small ε₂.", "From 1.57 eV to 2.17 eV, ε₁ is negative for one polarisation and positive for another, and that is the widest of several such stretches. But to count as hyperbolic it has to be larger in size than ε₂ in both, and no such range is 0.05 eV wide. Within that stretch it comes nearest at 1.72 eV, where ε is −1.2 + 25i along a, −0.13 + 28i along b and 6.0 + 27i along c."]}, "run_times": {"this_property": ["r²SCAN single point with independent-particle optics (11 atoms, 240 k-points, 155 bands, k·p interpolation between the k-points): 2.6 min on 4 vCPUs (AMD EPYC)."]}}